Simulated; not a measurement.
{"formula": "Ga2Al4O9", "space_group": "P-3c1", "property": "surface energy and band edges", "of": {"face": "(1 0 -1 1)", "termination": "3 O, with GaAl2 at 0.36 Å beneath it as cut"}, "method": {"name": "r²SCAN on a slab, with HSE06 for the band edges that are marked so", "program": "dft", "known_error": "In our tests on ten faces, ionisation energies were on average 0.4 eV off in HSE06 and 0.8 in r²SCAN, and up to 1.1 and 1.7 too low (MgO), and seven faces' affinities 0.3 and 0.4 eV off on average, and up to 0.9 and 1.2; the surface energy is untested."}, "notes": ["The band edges are the crystal's own, and leave out the face's states in the gap.", "The cut breaks 18.0 Al–O (1.86 to 1.99 Å) and 9.0 Ga–O (1.92 to 2.06 Å) bonds per nm², for the two new faces together.", "The slab is bare and stoichiometric. A learned potential (PET-OMat) chose its cut and starting positions, from which r²SCAN relaxed it, with its middle held. A reconstruction may have been missed.", "The remaining notes are on the crystal's structure and ground state.", "The gap in r²SCAN is typically 20 to 30% too narrow, by our tests."], "values": {"surface_energy_J_per_m2": 2.12, "ionisation_energy_eV": 8.51, "electron_affinity_eV": 2.94, "ionisation_energy_hse06_eV": 9.27, "electron_affinity_hse06_eV": 2.65, "gap_at_face_eV": 3.81, "filled_surface_states_above_valence_top_eV": 1.08, "empty_surface_states_below_conduction_bottom_eV": 0.68, "tensile_surface_stress_averaged_over_directions_N_per_m": 0.3, "outer_atoms_move_out_from_slab_middle_A": {"O": 0.13}}, "structure": {"cell": {"a": 4.835, "c": 13.152}, "sites": [["Ga", "4c", 0, 0, 0.1448], ["Al", "4d", "1/3", "2/3", 0.018], ["Al", "4d", "1/3", "2/3", 0.3142], ["O", "6f", 0.3159, 0, 0.25], ["O", "12g", 0.0275, 0.3713, 0.918]], "relaxed_in": "r²SCAN", "starting_structure": "a calculated one from the Alexandria database", "slab": {"atoms": 150, "thickness_A": 19.9, "surface_cell": {"a": 4.83, "b": 14.01, "gamma": 80.1}}}, "ground_state": {"method": "r²SCAN", "program": "dft", "energy_above_hull_meV_per_atom": 14, "magnetic_order": "none"}, "run_times": {"this_property": ["The learned potential PET-OMat, first guess at the structure, which DFT may not use (30 atoms): 12 s on 4 vCPUs (AMD EPYC).", "The learned potential PET-OMat, screening and relaxations of candidate slabs, 4 runs: from 75 s (at most 128 atoms, 1 face) to 7.8 min (at most 200 atoms, 4 faces) on 16 vCPUs, summing to 17 min.", "r²SCAN single point, 4 runs: from 5 s (30 atoms, 50 k-points) to 59 s (60 atoms, 25 k-points, cell with vacuum) on 4 vCPUs, summing to 1.9 min.", "r²SCAN relaxation in a fixed cell, 2 runs (16 k-points, cell with vacuum): 22 s (30 atoms, 5 steps) and 60 s (60 atoms, 7 steps) on 4 vCPUs.", "r²SCAN single point with band energies, 3 runs (cell with vacuum): from 25 s (60 atoms, 25 k-points, bands at 14 k-points) to 2.5 min (150 atoms, 10 k-points, bands at 22 k-points) on 16 vCPUs (AMD EPYC), summing to 4.4 min.", "HSE06 single point with band energies (30 atoms, 36 k-points, bands at 1 k-point): 22 s on 16 vCPUs (AMD EPYC).", "r²SCAN single point with band energies (30 atoms, 36 k-points, bands at 1 k-point): 5 s on 4 vCPUs (AMD EPYC 9R45).", "r²SCAN single point, 3 runs (30 atoms): from 13 s (9 k-points, cell with vacuum) to 21 s (60 k-points) on 4 vCPUs, summing to 48 s.", "r²SCAN single point, 6 runs (cell with vacuum): from 13 s (90 atoms, 3 k-points) to 58 s (150 atoms, 10 k-points) on 16 vCPUs (AMD EPYC), summing to 3.0 min.", "HSE06 single point, 3 runs (cell with vacuum): from 24 s (30 atoms, 9 k-points) to 83 s (90 atoms, 3 k-points) on 16 vCPUs (AMD EPYC), summing to 2.8 min.", "r²SCAN relaxation in a fixed cell, 4 runs (8 k-points, cell with vacuum): from 36 s (90 atoms, 6 steps) to 1.7 min (150 atoms, 7 steps) on 16 vCPUs (AMD EPYC), summing to 4.0 min.", "Together these used 8.7 vCPU-hours.", "These runs were for 3 cuts of its faces together."]}}